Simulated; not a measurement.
{"formula": "Y2Sc3Rh2", "space_group": "C2/m", "property": "surface energy and work function", "of": {"face": "(0 0 1)", "termination": "half a plane of Sc, with Y at 1.53 Å beneath it as cut"}, "method": {"name": "r²SCAN on a slab", "program": "dft", "known_error": "In our r²SCAN tests on four faces of Fe and Ni, work functions were 0.25 to 1.0 eV too low, and Fe's mean surface energy matched measurement; other magnets' are untested."}, "notes": ["The slab was started in the crystal's magnetic order, and no other was tried at the face.", "The surface stress is rough: in our test on one face of a metal, it went from 0.8 to 1.9 N/m with the mesh and the thickness.", "The cut leaves half of one plane on each side, and a face that ends in a whole plane can have very different values.", "The slab is bare and stoichiometric. A learned potential (PET-OMat) chose its cut and starting positions, from which r²SCAN relaxed it. A reconstruction may have been missed, and no other thickness was tried."], "caution": "The crystal's structure or ground state is in some doubt; see the notes after the results.", "values": {"surface_energy_J_per_m2": 1.19, "work_function_eV": 3.19, "tensile_surface_stress_averaged_over_directions_N_per_m": 1.3, "outer_atoms_move_out_from_slab_middle_A": {"Sc": -0.22}}, "structure": {"cell": {"a": 11.548, "b": 3.687, "c": 8.504, "beta": 117.33}, "sites": [["Y", "4i", 0.343, 0, 0.2025], ["Sc", "2a", 0, 0, 0], ["Sc", "4i", 0.1226, 0, 0.4334], ["Rh", "4i", 0.3364, 0, 0.7633]], "relaxed_in": "r²SCAN", "starting_structure": "a calculated one from the Alexandria database", "slab": {"atoms": 28, "thickness_A": 15.1, "surface_cell": {"a": 3.69, "b": 11.55, "gamma": 90.0}}}, "ground_state": {"method": "r²SCAN", "program": "dft", "energy_above_hull_meV_per_atom": 27, "magnetic_order": "ferromagnetic", "kind_of_order_is_decided_in_this_method": false}, "notes_on_the_results": {"notes": ["The cut breaks 14.1 Y–Sc (3.52 to 3.54 Å), 9.4 Sc–Rh (2.74 Å), 9.4 Y–Rh (3.70 Å), 9.4 Y–Y (3.62 Å) and 4.7 Sc–Sc (3.29 Å) bonds per nm², for the two new faces together.", "Another cut of this face gives 1.18 J/m².", "The remaining notes are on the crystal's structure and ground state.", "The magnetic order is undecided, since a rougher run with opposed spins, which are slight within the atomic spheres, ended near or below parallel spins and wasn't followed up. DFT often gives a metal weak moments that the real one lacks, so this one's may not be real."]}, "run_times": {"this_property": ["The learned potential PET-OMat, first guess at the structure, which DFT may not use (7 atoms): 7 s on 4 vCPUs (AMD EPYC).", "The learned potential PET-OMat, screening and relaxations of candidate slabs, 3 runs (at most 96 atoms): from 24 s (1 face) to 1.8 min (14 faces) on 16 vCPUs, summing to 3.0 min.", "r²SCAN relaxation in a fixed cell (21 atoms, 50 k-points, spin-polarised, cell with vacuum, 6 steps): 15 s on one H100 GPU.", "r²SCAN relaxation in a fixed cell, 5 runs (spin-polarised, cell with vacuum): from 3.2 min (14 atoms, 60 k-points, 5 steps) to 21 min (42 atoms, 30 k-points, 7 steps) on 16 vCPUs (Intel Xeon), summing to 53 min.", "r²SCAN single point, 3 runs (spin-polarised): from 4.2 min (7 atoms, 1,365 k-points) to 15 min (21 atoms, 105 k-points, cell with vacuum) on 4 vCPUs, summing to 29 min.", "r²SCAN single point, 8 runs: from 47 s (7 atoms, 1,512 k-points) to 9.8 min (42 atoms, 60 k-points, spin-polarised, cell with vacuum) on 16 vCPUs (Intel Xeon), summing to 34 min.", "Together these used 26 vCPU-hours and 15 s of an H100.", "These runs were for 5 cuts of its faces together."]}}